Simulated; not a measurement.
{"formula": "CaAu2F8", "space_group": "I422", "property": "band gap under pressure", "method": {"name": "r²SCAN, from cells of slightly less and more volume with the shape and atoms relaxed, at 0 K", "program": "dft", "known_error": "In our tests of r²SCAN on nine mostly stiff crystals without moments, the gap's dE/d ln V was on average 1.0 eV from the measured one and its dE/dP 7 meV per GPa, though a soft crystal's error per GPa can be many times that."}, "notes": ["The slopes leave out spin–orbit coupling, which can change them.", "The remaining notes are on the crystal's structure and ground state.", "In our tests on compounds of Rh, Ir, Pd, Pt or Au with oxygen or a halogen, the gap in r²SCAN was typically 30 to 50% narrower than HSE06's, which may itself be too wide."], "caution": "Some of these results are doubtful; see the notes after them.", "structure": {"cell": {"a": 5.62, "c": 10.505}, "sites": [["Ca", "2a", 0, 0, 0], ["Au", "4d", 0, 0.5, 0.25], ["F", "16k", 0.1642, 0.3173, 0.8793]], "relaxed_in": "r²SCAN", "starting_structure": "a calculated one, made by putting other elements into a structure from the Materials Project or the Crystallography Open Database and relaxing it with the learned potential PET-OMat"}, "values": {"gap_slope_with_pressure_meV_per_GPa": -15.9, "gap_slope_with_log_volume_eV": 0.63, "least_direct_gap_slope_with_log_volume_eV": 0.63, "hydrostatic_bulk_modulus_GPa": 39.4}, "ground_state": {"method": "r²SCAN", "program": "dft", "energy_above_hull_meV_per_atom": 15, "band_gap_eV": 2.54, "band_gap_with_spin_orbit_eV": 2.48, "magnetic_order": "none"}, "notes_on_the_results": {"notes": ["With 2% less and more volume (steps of 0.02 in ln V), and the shape and atoms relaxed, the pressure changes by +0.82 and −0.76 GPa, which is a bulk modulus of 39.4 GPa. Each 1% of volume changes a by 0.40% and c by 0.21%.", "The r²SCAN gap changes by −14 meV when squeezed and by +11 meV when stretched, so dE/d ln V is 0.63 eV and dE/dP is −15.9 meV per GPa.", "The gap stays direct, so the least direct gap has nearly the same slope.", "A slope of under 1 eV in the volume is within the method's error, so even its sign is unsure.", "The remaining notes are on the crystal's structure and ground state.", "The crystal lies 15 meV per atom above another structure of this formula, one built by analogy with a form of CdAu₂F₈, in space group P4/mcc."]}, "run_times": {"this_property": ["r²SCAN relaxation in a fixed cell, 5 runs (11 atoms, 245 k-points): from 10 s (1 step) to 16 s (2 steps) on 16 vCPUs (AMD EPYC), summing to 62 s.", "r²SCAN single point with band energies, 3 runs (11 atoms, 75 k-points): from 14 s to 15 s (both of those: bands at 38 k-points) on 4 vCPUs (AMD EPYC), summing to 44 s.", "Together these used 19 vCPU-minutes."]}}